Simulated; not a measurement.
{"material": "amorphous Hf₆₅Ta₂₆Si₉ oxide", "family": "amorphous high-κ oxides", "design": {"base": "Hf", "second": "Ta", "second_percent": 26, "third": "Si", "third_percent": 9, "fourth": null, "fourth_percent": 0, "nitrogen": 0}, "nominal_atomic_percent": {"Hf": 20.77, "O": 68.05, "Si": 2.88, "Ta": 8.31}, "method": "One cell of this glass, which learned potentials quenched from the melt and DFT then relaxed. One cell's values scatter about the glass's. Springs kept the hot anions from pairing. So fast a quench leaves more disorder than a real glass has, and the composition may really crystallise or unmix. VASP then calculated the cells in r²SCAN+rVV10 at one k-point, without spin. A cell counts as relaxed if no force is over 0.15 eV/Å. A learned potential proposes how the ions follow a strain or a field, and directions in which it slides are pinned. That can leave one cell's modulus a fifth too high. The moduli are Voigt's averages, an upper bound. Neighbours are counted within 1.32 times the cation's usual distance to its three nearest anions, and their means are over the cations. The mean bond length averages each kind of bond's median. The formation energy is from the elements' crystals and molecules, whose runs had their own cutoff and k-meshes, with no correction. The electrons' responses are plain r²SCAN's. The spectrum is of independent electrons on a finer mesh, with the empty bands raised by HSE06's shift. Tauc's line is fitted where α is 30,000 to 200,000 per cm, and no gap is given where it ends well below the cells' lowest transitions. The index is at 633 nm, from ε∞ in a finite field, with that spectrum's dispersion.", "check_against_measurements": {"summary": "Against measurements on dense films and bulk glasses of oxides and oxynitrides, this method's mean error, and its root-mean-square error in a change, were: density 1% low and 5% (45 cases); Young's modulus 18% low and 21% (29 cases); index 1% high and 3% (34 cases); dielectric constant κ 3% low and 37% (76 cases); Tauc gap 13% low and 23% (31 cases, and 1 with no value). Over amorphous materials of all sorts, they were 1% high and 2% for 50 bond lengths, and 1% high and 13% for 53 coordination numbers. No formation energy or thermal conductivity was compared.", "properties": {"density": {"bar": "met", "least_change_taken_as_resolved": "12%"}, "Young's modulus": {"bar": "missed, with an error in a change of 21% (23% among films), against a bar of 11% and 64% for predicting no change", "least_change_taken_as_resolved": "26%"}, "refractive index": {"bar": "missed, with an error in a change of 4.1% among films, against a bar of 3.5% and 19% for predicting no change", "least_change_taken_as_resolved": "7%"}, "dielectric constant κ": {"bar": "missed, with an error in a change of 37% (45% among films), against a bar of 15% and 90% for predicting no change", "least_change_taken_as_resolved": "57%"}, "Tauc gap": {"bar": "missed, with an error in a change of 23%, against a bar of 9% and 39% for predicting no change", "least_change_taken_as_resolved": "26%"}, "mean bond length": {"bar": "missed, with an error in a change of 2.7% among films, against a bar of 2% and 22% for predicting no change", "least_change_taken_as_resolved": "4%"}, "mean coordination number": {"bar": "missed, with an error in a change of 13% (15% among films), against a bar of 10% and 69% for predicting no change", "least_change_taken_as_resolved": "17%"}}}, "atoms_in_the_cell": {"Hf": 20, "O": 66, "Si": 3, "Ta": 8}, "density_g_per_cm3": 8.432, "youngs_modulus_gpa": 128.223, "mean_coordination": 5.968, "mean_bond_length_angstrom": 2.044, "formation_energy_ev_per_atom": -3.442, "bulk_modulus_gpa": 103.351, "shear_modulus_gpa": 49.575, "failures": [], "structure_from_the_learned_potential": {"cubic_cell_side_angstrom": 10.756, "positions_angstrom": {"Hf": [[9.158, 7.586, 1.816], [1.299, 8.102, 9.851], [4.128, 10.19, 10.353], [5.264, 4.212, 2.793], [9.466, 0.046, 0.598], [9.512, 9.857, 7.675], [0.564, 5.195, 0.762], [8.453, 3.545, 1.829], [8.764, 7.206, 5.055], [0.551, 1.749, 7.093], [1.269, 1.81, 10.608], [3.931, 6.954, 1.281], [3.605, 2.582, 8.139], [9.205, 6.455, 9.276], [8.771, 3.082, 4.957], [6.179, 0.568, 5.738], [0.816, 1.745, 3.57], [9.04, 3.114, 8.956], [3.641, 6.162, 8.127], [5.862, 4.846, 10.075]], "O": [[7.327, 3.837, 3.38], [10.305, 4.706, 9.715], [6.521, 3.332, 0.798], [0.745, 5.319, 2.811], [3.751, 0.693, 8.796], [4.963, 10.532, 2.35], [7.878, 7.183, 0.118], [4.459, 6.417, 9.972], [5.735, 5.339, 7.995], [2.782, 9.197, 8.801], [4.749, 1.191, 4.549], [6.435, 9.761, 4.423], [5.606, 9.245, 9.064], [10.267, 8.36, 8.773], [5.346, 2.33, 6.944], [9.919, 8.722, 5.863], [7.479, 3.917, 6.314], [7.511, 7.796, 8.564], [3.59, 4.375, 7.117], [10.202, 7.556, 3.594], [7.852, 4.819, 9.443], [9.753, 6.227, 7.295], [0.737, 10.531, 7.454], [9.433, 5.23, 5.056], [7.821, 9.391, 1.395], [1.572, 2.551, 8.727], [7.321, 2.217, 9.411], [2.097, 6.455, 0.536], [4.492, 3.497, 9.65], [10.369, 9.261, 1.621], [5.511, 5.567, 1.284], [10.454, 7.075, 0.12], [2.063, 3.206, 4.022], [9.253, 5.329, 1.554], [1.488, 3.451, 0.828], [8.01, 1.452, 1.188], [0.348, 1.024, 1.69], [4.502, 7.545, 7.074], [7.036, 7.364, 6.011], [4.475, 2.487, 2.359], [0.629, 10.344, 10.483], [5.453, 8.584, 0.688], [10.535, 1.902, 5.268], [2.244, 9.291, 5.757], [2.605, 0.644, 3.047], [1.795, 6.91, 4.847], [2.772, 8.867, 0.585], [2.765, 0.621, 0.587], [5.76, 0.596, 0.01], [7.45, 10.006, 6.955], [1.957, 8.551, 2.862], [9.957, 2.05, 10.414], [8.452, 10.083, 9.728], [9.511, 1.218, 7.898], [4.795, 10.037, 6.713], [1.814, 6.685, 8.6], [1.113, 4.75, 5.924], [7.673, 7.562, 3.27], [5.137, 4.611, 4.771], [3.498, 5.418, 2.835], [9.795, 2.853, 3.097], [0.553, 10.389, 3.784], [9.947, 3.583, 7.096], [2.564, 1.338, 6.606], [4.803, 7.784, 2.993], [7.745, 1.489, 5.042]], "Si": [[4.204, 1.045, 3.053], [6.777, 1.808, 0.116], [10.389, 5.037, 6.42]], "Ta": [[6.159, 8.494, 7.235], [2.91, 10.26, 7.198], [0.938, 8.593, 4.513], [5.67, 4.171, 6.495], [1.54, 10.082, 1.774], [7.053, 8.81, 10.279], [6.138, 9.005, 2.775], [1.995, 5.126, 4.074]]}}, "structure_relaxed_by_dft": {"cubic_cell_side_angstrom": 10.664, "positions_angstrom": {"Hf": [[9.077, 7.491, 1.816], [1.265, 8.031, 9.78], [4.076, 10.068, 10.27], [5.232, 4.175, 2.728], [9.373, 0.031, 0.634], [9.414, 9.806, 7.628], [0.572, 5.123, 0.777], [8.381, 3.499, 1.759], [8.711, 7.111, 5.063], [0.57, 1.799, 7.005], [1.251, 1.767, 10.506], [3.89, 6.908, 1.285], [3.577, 2.591, 8.062], [9.132, 6.415, 9.182], [8.688, 3.049, 4.855], [6.12, 0.622, 5.724], [0.824, 1.737, 3.52], [8.957, 3.085, 8.879], [3.569, 6.142, 8.05], [5.817, 4.867, 9.981]], "O": [[7.264, 3.791, 3.327], [10.229, 4.667, 9.626], [6.443, 3.31, 0.761], [0.765, 5.273, 2.825], [3.689, 0.705, 8.736], [4.949, 10.441, 2.328], [7.791, 7.105, 0.101], [4.401, 6.421, 9.881], [5.689, 5.366, 7.92], [2.77, 9.095, 8.749], [4.737, 1.261, 4.494], [6.326, 9.651, 4.466], [5.523, 9.119, 8.966], [10.175, 8.283, 8.692], [5.32, 2.342, 6.894], [9.841, 8.664, 5.833], [7.422, 3.889, 6.237], [7.453, 7.751, 8.465], [3.566, 4.365, 7.019], [10.109, 7.471, 3.585], [7.785, 4.781, 9.347], [9.634, 6.201, 7.16], [0.766, 10.471, 7.405], [9.402, 5.146, 4.967], [7.773, 9.309, 1.397], [1.553, 2.583, 8.661], [7.234, 2.18, 9.301], [2.075, 6.382, 0.504], [4.41, 3.539, 9.579], [10.318, 9.146, 1.614], [5.513, 5.562, 1.273], [10.354, 7.005, 0.131], [2.114, 3.156, 3.992], [9.181, 5.291, 1.553], [1.47, 3.368, 0.888], [7.9, 1.417, 1.196], [0.341, 0.981, 1.674], [4.406, 7.506, 6.958], [6.952, 7.24, 5.947], [4.429, 2.461, 2.252], [0.613, 10.248, 10.362], [5.405, 8.498, 0.712], [10.439, 1.897, 5.196], [2.272, 9.214, 5.685], [2.594, 0.612, 3.038], [1.745, 6.8, 4.919], [2.751, 8.765, 0.615], [2.742, 0.599, 0.592], [5.735, 0.519, 10.639], [7.39, 9.95, 6.915], [1.953, 8.418, 2.874], [9.84, 2.052, 10.383], [8.397, 10.013, 9.638], [9.455, 1.225, 7.848], [4.749, 9.991, 6.667], [1.726, 6.613, 8.5], [1.141, 4.596, 5.918], [7.591, 7.479, 3.261], [5.073, 4.625, 4.694], [3.471, 5.367, 2.765], [9.732, 2.823, 3.008], [0.545, 10.291, 3.77], [9.843, 3.554, 7.046], [2.555, 1.377, 6.52], [4.731, 7.702, 3.025], [7.715, 1.423, 4.954]], "Si": [[4.187, 1.049, 3.007], [6.693, 1.774, 0.099], [10.323, 4.979, 6.356]], "Ta": [[6.08, 8.43, 7.124], [2.855, 10.197, 7.155], [0.925, 8.499, 4.52], [5.621, 4.196, 6.418], [1.544, 9.965, 1.794], [6.982, 8.75, 10.183], [6.09, 8.895, 2.803], [2.035, 5.063, 4.073]]}}, "run_times": ["melt and quench on the learned potential PET-MAD-S 1.6 (with VASP's single points, to correct its pressure), 6 runs (97 to 100 atoms): 5,859 to 12,760 s each on 4 vCPUs (AMD EPYC).", "r²SCAN+rVV10 relaxation in VASP, 6 runs (97 to 100 atoms): 338 to 786 s each on 16 vCPUs (AMD EPYC, Intel Xeon).", "r²SCAN response to a field in VASP, 4 runs (97 to 100 atoms): 1,184 to 1,733 s each on 16 vCPUs (AMD EPYC, Intel Xeon).", "r²SCAN+rVV10 force constants in VASP, 4 runs (97 to 100 atoms): 694 to 734 s each on 16 vCPUs (AMD EPYC).", "r²SCAN+rVV10 elastic constants in VASP, 6 runs (97 to 100 atoms): 855 to 2,140 s each on 16 vCPUs (AMD EPYC, Intel Xeon).", "HSE06 levels in VASP, 4 runs (97 to 100 atoms): 276 to 430 s each on 16 vCPUs (AMD EPYC, Intel Xeon).", "r²SCAN optical spectrum in VASP, 4 runs (97 to 100 atoms): 651 to 846 s each on 16 vCPUs (AMD EPYC).", "r²SCAN response to a field in VASP (again, by damped steps, as the Born charges had missed their sum rule) (100 atoms): 3,059 s on 16 vCPUs (AMD EPYC)."]}